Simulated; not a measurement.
{"formula": "CaAuSb", "space_group": "P6_3mc", "property": "Mössbauer parameters", "of": {"nucleus": "121Sb"}, "method": {"name": "r²SCAN", "program": "dft", "known_error": "In our tests its isomer shifts missed 16 measured ones by 0.5 mm/s on average, and its quadrupole couplings missed 83 measured ones of various elements, three of them Sb's, by 10% in the median."}, "notes": ["The parameters are for atoms at rest. Velocities are for the γ ray of 37.13 keV. The coupling is eQVzz, for the ground level's tabulated quadrupole moment Q of −543 mb (Stone, IAEA, INDC(NDS)-0833, 2021).", "The isomer shift is against InSb, from the density at the nucleus by a straight line that is fitted to the measured shifts of 16 sites. In our tests that line put InSb itself at +0.47 mm/s, and not at zero. How well it ranks similar crystals hasn't been tested.", "Spin–orbit coupling is left out, which can move the gradients at and beside Au and Sb. In our tests it moved some heavy elements' by next to nothing, and Bi's in Bi₂Se₃ by over half."], "structure": {"cell": {"a": 4.652, "c": 8.045}, "sites": [["Ca", "2a", 0, 0, 0], ["Au", "2b", "1/3", "2/3", 0.2132], ["Sb", "2b", "1/3", "2/3", 0.7688]], "relaxed_in": "r²SCAN", "starting_structure": "a calculated one from the Materials Cloud three-dimensional crystals database, as copied in the data set Massive Atomic Diversity"}, "values": {"sites": {"Sb": {"isomer_shift_mm_per_s": 1.26, "quadrupole_coupling_mm_per_s": 5.66, "Vzz_1e21_V_per_m2": -12.9, "asymmetry": 0, "Vzz_axis": "along c"}}}, "ground_state": {"method": "r²SCAN", "program": "dft", "energy_above_hull_meV_per_atom": 0, "magnetic_order": "none"}, "notes_on_the_results": {"notes": ["By Löwdin's projections, Sb's valence shell holds 1.63 s and 4.07 p electrons, of which the p orbital along the axis of Vzz holds 1.45 electrons, and the two across it 1.31 each on average. These counts move charge from anions to cations, so they compare only between sites with like neighbours, and to about 0.03 electron. In our tests an imbalance of under 0.2 electron followed the gradient poorly. In a few test crystals an s electron was worth about −19 mm/s of shift, and a p electron +1."]}, "run_times": {"this_property": ["r²SCAN single point with electric field gradients, 2 runs (6 atoms): 21 s (1,568 k-points) and 32 s (3,000 k-points) on 4 vCPUs (AMD EPYC).", "r²SCAN single point (6 atoms, 726 k-points): 16 s on 4 vCPUs (AMD EPYC).", "Together these used 4.6 vCPU-minutes."]}}